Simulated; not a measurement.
{"formula": "CsAuSnSe3", "space_group": "C2/m", "property": "spin–orbit splittings at the band edges", "method": {"name": "r²SCAN with spin–orbit coupling", "program": "dft", "known_error": "In our tests on 11 semiconductors with no atom heavier than tellurium, r²SCAN's split-off energies were typically 5% under the measured ones (in Carrier and Wei, arXiv:cond-mat/0403409), while its gaps are usually too narrow, and its spin splittings have had only one test against measurement (Sakano et al., arXiv:1205.3005)."}, "notes": ["The bands, and so the gap, were made self-consistent with spin–orbit coupling, with no atom moved.", "The crystal has an inversion, which with time reversal keeps every level twofold, so no band's spins are split.", "Coordinates of k are in the reciprocal axes of the conventional cell.", "The remaining notes are on the crystal's structure and ground state.", "The gap in r²SCAN+rVV10 is typically 20 to 30% too narrow, by our tests."], "structure": {"cell": {"a": 14.27, "b": 7.828, "c": 7.651, "beta": 111.13}, "sites": [["Cs", "4i", 0.1538, 0, 0.7642], ["Au", "4g", 0, 0.2109, 0], ["Sn", "4i", 0.4199, 0, 0.623], ["Se", "4i", 0.3866, 0, 0.2665], ["Se", "8j", 0.1419, 0.2215, 0.2926]], "relaxed_in": "r²SCAN+rVV10", "starting_structure": "a calculated one from the Alexandria database"}, "values": {"r²SCAN_gap_without_the_coupling_eV": 1.36, "r²SCAN_gap_with_the_coupling_eV": 1.32, "valence_top_at": "near k = (0.04, 0, −0.15)", "conduction_bottom_at": "zone-boundary point k = (0, 0, 0.5)", "valence_spin_splitting_meV": 0, "valence_spin_splitting_coefficient_α_eV_Å": 0, "conduction_spin_splitting_meV": 0, "conduction_spin_splitting_coefficient_α_eV_Å": 0}, "ground_state": {"method": "r²SCAN+rVV10", "program": "dft", "energy_above_hull_meV_per_atom": 18, "magnetic_order": "none"}, "notes_on_the_results": {"notes": ["Without the coupling, neither edge is a threefold level that lies clear of the other bands, so no split-off energy is given."]}, "run_times": {"this_property": ["r²SCAN single point, 2 runs (12 atoms): 10 s (24 k-points) and 13 s (100 k-points) on 4 vCPUs (AMD EPYC).", "r²SCAN single point with band energies (12 atoms, 24 k-points, bands at 77 k-points): 18 s on 16 vCPUs (Intel Xeon).", "r²SCAN single point with band energies, 3 runs (12 atoms, 24 k-points): from 9 s (bands at 10 k-points) to 15 s (bands at 30 k-points) on 4 vCPUs (AMD EPYC), summing to 35 s.", "r²SCAN+SOC single point with band energies (12 atoms, 24 k-points, with a search for the band edges over many further k-points): 31 s on 16 vCPUs (Intel Xeon).", "Together these used 17 vCPU-minutes."]}}